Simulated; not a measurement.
{"formula": "C10H10N4", "space_group": "P-1", "property": "band gap", "method": {"name": "HSE06, without phonons or spin–orbit coupling, but for the values that name the coupling", "program": "dft", "known_error": ""}, "notes": ["HSE06's band edges were sought on its k-mesh, at points where the ground state's bands lie at or near their edges, and where its own levels pointed to a narrower gap. So a place that symmetry doesn't fix is usually taken from those bands, and is only rough.", "Coordinates of k are in the reciprocal axes of the conventional cell."], "values": {"band_gap_eV": 3.41, "gap_type": "indirect", "valence_top_at": "near k = (0.44, 0.06, −0.29)", "conduction_bottom_at": "zone-boundary point k = (0.5, −0.5, 0.5)", "least_direct_gap_eV": 3.47, "least_direct_gap_at": "zone-boundary point k = (0.5, 0, −0.5)", "band_gap_with_spin_orbit_eV": 3.4}, "structure": {"cell": {"a": 6.826, "b": 6.999, "c": 9.253, "alpha": 93.97, "beta": 90.49, "gamma": 107}, "sites": [["C", "2i", -0.0061, 0.1287, 0.3133], ["C", "2i", 0.0017, 0.2821, 0.9302], ["C", "2i", 0.0751, 0.8424, 0.822], ["C", "2i", 0.0662, 0.2452, 0.076], ["C", "2i", 0.0919, 0.4104, 0.7115], ["C", "2i", 0.2035, 0.7769, 0.1155], ["C", "2i", 0.2031, 0.1887, 0.3435], ["C", "2i", 0.2483, 0.7411, 0.2563], ["C", "2i", 0.274, 0.2997, 0.1178], ["C", "2i", 0.4636, 0.8073, 0.3156], ["H", "2i", 0.1121, 0.9354, 0.6044], ["H", "2i", 0.1922, 0.5567, 0.5323], ["H", "2i", 0.2382, 0.8849, 0.8465], ["H", "2i", 0.2622, 0.1708, 0.4493], ["H", "2i", 0.3262, 0.8496, 0.0469], ["H", "2i", 0.3798, 0.5819, 0.6718], ["H", "2i", 0.389, 0.3692, 0.0422], ["H", "2i", 0.4749, 0.7326, 0.4133], ["H", "2i", 0.4305, 0.227, 0.763], ["H", "2i", 0.4887, 0.0303, 0.6579], ["N", "2i", 0.1027, 0.6492, 0.344], ["N", "2i", 0.15, 0.3764, 0.8443], ["N", "2i", 0.2383, 0.5105, 0.6257], ["N", "2i", 0.3419, 0.2727, 0.2481]], "relaxed_in": "r²SCAN+rVV10", "starting_structure": "a measured one from the Crystallography Open Database"}, "ground_state": {"method": "r²SCAN+rVV10", "program": "dft", "energy_above_hull_meV_per_atom": 159, "band_gap_eV": 2.62, "magnetic_order": "none"}, "notes_on_the_results": {"notes": ["The gap with spin–orbit coupling is HSE06's, less the 0.01 eV that the coupling takes from the gap in r²SCAN on this structure.", "The remaining notes are on the crystal's structure and ground state.", "Its volume ends 5% smaller than in the measured structure from which it began. The calculation leaves out thermal and zero-point expansion."]}, "run_times": {"this_property": ["HSE06 single point with band energies (48 atoms, 24 k-points, bands at 6 k-points): 60 s on 16 vCPUs (Intel Xeon).", "r²SCAN single point, 2 runs (48 atoms): 10 s (24 k-points) and 30 s (100 k-points) on 16 vCPUs (Intel Xeon).", "r²SCAN single point with band energies, 2 runs (48 atoms, 24 k-points): 7 s (bands at 45 k-points) and 19 s (bands at 106 k-points) on 16 vCPUs.", "r²SCAN+SOC single point with band energies (48 atoms, 24 k-points, with a search for the band edges over many further k-points): 10 s on 16 vCPUs (AMD EPYC).", "Together these used 36 vCPU-minutes.", "Of these, the runs added for a study of the band edges with spin–orbit coupling (methods run: r²SCAN, r²SCAN+SOC) used 20 vCPU-minutes.", "A calculation may also rest on runs that weren't added for it."]}}